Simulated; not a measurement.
{"formula": "ScZrRu", "space_group": "C2/m", "property": "relaxed structure and formation energy", "method": {"name": "r²SCAN", "program": "dft", "known_error": "On alloys and other crystals with few anions or none in our tests, it missed measured formation enthalpies by 0.05 eV per atom and volumes by 1.5% on average. Its competing phases and elements may have used any of our builds. Put on one zero, their energies agreed within 0.13 meV per atom in nine of ten, but about one magnetic run in fifty ended in another state."}, "notes": ["A learned potential took the relaxation's first steps, and DFT finished it. No distortion of lower symmetry was looked for, except any that an order of spins or orbitals brings, so the crystal may be unstable against one.", "The hull is built from a list of measured and predicted phases of these elements, in the same method. Most of those were relaxed by a learned potential and then loosely by DFT, which in a few left the potential's cell as it was.", "In our tests the cohesive energies of 22 transition metals missed by 0.4 eV per atom on average, and a compound carries its elements' errors in proportion.", "The states at the Fermi level are averaged over about 0.1 eV.", "The formation energy is relative to hcp Sc (ferromagnetic in r²SCAN, unlike the real metal; the moments lower that metal by about 40 meV per Sc atom), ω-Zr (lower in r²SCAN than its usual form) and hcp Ru.", "Our list of phases has no other structure of this formula, so none was compared."], "values": {"formation_energy_eV_per_atom": -0.409, "energy_above_hull_meV_per_atom": 92, "cohesive_energy_eV_per_atom": 5.75, "band_gap_eV": 0.0, "states_at_fermi_level_per_eV_per_atom": 1.04, "unenhanced_sommerfeld_coefficient_mJ_per_K2_per_mol_of_atoms": 2.45, "density_g_per_cm3": 6.52, "volume_Å3_per_atom": 20.13, "magnetic_order": "none", "dimensions_of_bonding": 3, "is_polar": false, "nearest_neighbours_Å": {"Zr–Ru": 2.67, "Sc–Ru": 2.81}, "neighbours": {"Sc": "4 Ru (2 at 2.81 and 2 at 2.82 Å), 3 Sc (1 at 3.17, 1 at 3.20 and 1 at 3.26 Å) and 6 Zr (2 at 3.26, 2 at 3.34 and 2 at 3.67 Å)", "Zr": "4 Ru (2 at 2.67 and 2 at 2.79 Å), 3 Zr (2 at 3.25 and 1 at 3.33 Å) and 6 Sc (2 at 3.26, 2 at 3.34 and 2 at 3.67 Å)", "Ru": "4 Zr (2 at 2.67 and 2 at 2.79 Å), 4 Sc (2 at 2.81 and 2 at 2.82 Å) and 2 Ru at 2.99 Å"}, "lowest_mixture_of_other_formulas": [{"formula": "Sc2Ru", "space_group": "I4/mmm", "share_of_atoms": 0.419, "formation_energy_eV_per_atom": -0.506, "structure_is_from": "OQMD"}, {"formula": "ScZr5Ru6", "space_group": "Cmmm", "share_of_atoms": 0.387, "formation_energy_eV_per_atom": -0.735, "structure_is_from": "Alexandria"}, {"formula": "ScZr8", "space_group": "P6/mmm", "share_of_atoms": 0.194, "formation_energy_eV_per_atom": -0.02, "structure_is_by_analogy": true}], "energy_above_that_mixture_meV_per_atom": 92}, "structure": {"cell": {"a": 5.978, "b": 9.216, "c": 5.18, "beta": 122.18}, "sites": [["Sc", "4i", 0.188, 0, 0.3603], ["Zr", "4g", 0, 0.3196, 0], ["Ru", "4h", 0, 0.2484, 0.5]], "relaxed_in": "r²SCAN", "before_relaxation": {"source": "a calculated one from the Alexandria database", "space_group": "C2/m", "cell": {"a": 5.984, "b": 9.161, "c": 5.257, "beta": 122.4}, "sites": [["Sc", "4i", 0.1852, 0, 0.3572], ["Zr", "4g", 0, 0.321, 0], ["Ru", "4h", 0, 0.248, 0.5]]}}, "notes_on_the_results": {"notes": ["No lower state came from starting with parallel or opposed spins."]}, "run_times": {"relaxation_and_ground_state": ["The learned potential PET-MAD, first guess at the structure, which DFT may not use (6 atoms): 18 s on 4 vCPUs (AMD EPYC).", "r²SCAN single point, 9 runs (6 atoms): from 8 s (256 k-points, light settings) to 35 s (256 k-points, spin-polarised, light settings) on 4 vCPUs (Intel Xeon), summing to 3.7 min.", "r²SCAN single point, 6 runs (spin-polarised, light settings): from 11 s (12 atoms, 128 k-points) to 22 s (6 atoms, 256 k-points) on 16 vCPUs (Intel Xeon), summing to 1.7 min.", "r²SCAN relaxation, 2 runs (6 atoms): 15 s (288 k-points, 7 steps) and 32 s (810 k-points, 6 steps) on 16 vCPUs (Intel Xeon).", "r²SCAN single point with band energies (6 atoms, 360 k-points, bands at 532 k-points): 23 s on 16 vCPUs (Intel Xeon).", "Together these used 61 vCPU-minutes."]}}